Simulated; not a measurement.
{"formula": "Rh2Pt5Cu2", "space_group": "C2/m", "property": "orbital make-up of the electronic states", "method": {"name": "r²SCAN, with Löwdin's projections of the states", "program": "our DFT code", "known_error": "In our tests on 61 crystals, our DFT code and VASP agreed within 0.05 eV on a centre and 1 point on a share nine times in ten, but another choice of orbitals often changes a share by 10 to 60% of itself, and typically moves a centre by 0.1 eV, or by 0.3 for an early metal's d and 0.7 for a metal's p."}, "notes": ["Our DFT code projects the states on free atoms' orbitals, made orthogonal by Löwdin's method, and our own script averages over energy, so counts and shares are approximate.", "A shell's centre is the mean energy of the middle 80% of its filled states, over all its element's atoms, and its marks are the means around their 10% and 90% points. Its count includes its share of the bonds, so a formally empty shell has one too.", "Energies are from the Fermi level, and states are counted down to −12 eV. A shell may have gaps between its marks, so its centre is a mean and needn't be a level. Weight in a distant band can pull a mark far out, and the centre too.", "Densities of states are of both spins, and are converged to about 5%, except beside narrow peaks and in dips. Those at the Fermi level are averaged over about 0.1 eV, so beside a steep edge they take in its tail.", "The rest of the states lies in shells that aren't named, such as most elements' outer s, or in no orbital, as between the atoms. Most metals' empty p shells aren't projected on, so their neighbours' counts and shares take in part of that weight.", "These states are calculated without spin–orbit coupling, which would split Pt 5d.", "The remaining notes are on the crystal's structure and ground state.", "The magnetic orders were compared without spin–orbit coupling, which is strong on Rh, and can change which is lowest."], "caution": "The crystal's structure or ground state is in some doubt; see the notes after the results.", "structure": {"cell": {"a": 11.438, "b": 3.87, "c": 6.085, "beta": 108.27}, "sites": [["Rh", "4i", 0.3314, 0, 0.0075], ["Pt", "2a", 0, 0, 0], ["Pt", "4i", 0.1182, 0, 0.6651], ["Pt", "4i", 0.4386, 0, 0.666], ["Cu", "4i", 0.2214, 0, 0.3335]], "relaxed_in": "r²SCAN", "starting_structure": "a calculated one from the Alexandria database"}, "values": {"filled_shells": {"Rh 4d": {"electrons_per_atom": 8.2, "centre_eV": -2.71, "lower_mark_eV": -5.5, "upper_mark_eV": -0.4}, "Pt 5d": {"electrons_per_atom": 9.0, "centre_eV": -3.43, "lower_mark_eV": -5.9, "upper_mark_eV": -0.7}, "Cu 3d": {"electrons_per_atom": 9.7, "centre_eV": -2.45, "lower_mark_eV": -4.2, "upper_mark_eV": -1.0}}, "states_at_the_fermi_level_per_eV_per_atom": 1.17, "mean_states_per_eV_per_atom_in_ranges_from_the_fermi_level": {"−1.5 to 0 eV": 1.39, "−0.3 to 0 eV": 1.45, "0 to 0.3 eV": 0.91, "0 to 1.5 eV": 0.56}, "shares_at_the_fermi_level_percent": {"Pt 5d": 50, "Rh 4d": 36, "Cu 3d": 8, "the rest": 6}, "states_at_the_fermi_level_per_eV_per_atom_of_its_element": {"Rh 4d": 1.9, "Pt 5d": 1.05, "Cu 3d": 0.41}}, "ground_state": {"method": "r²SCAN", "program": "our DFT code", "energy_above_hull_meV_per_atom": 63, "magnetic_order": "antiferromagnetic"}, "notes_on_the_results": {"notes": ["Within 1.5 eV of the Fermi level the density of states, per eV and atom and averaged over about 0.1 eV, is highest (1.58) at the lower end of that range. Within 1.5 eV of the Fermi level it is lowest (0.28) at the upper end of that range.", "The remaining notes are on the crystal's structure and ground state.", "DFT often gives a metal weak moments that the real one lacks, so this one's may not be real.", "Spin–orbit coupling takes the ground state's largest spin moment from 0.60 to 0.40 μB."]}, "run_times": {"this_property": ["Our DFT code, r²SCAN single point with density of states (18 atoms, 10×10×10 k-mesh, 18×18×18 k-mesh for the density of states, spin-polarised): 17 min on 16 vCPUs (AMD EPYC)."]}}